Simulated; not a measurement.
{"material": "amorphous Sn₅₁Ga₃₈Zn₁₁ oxide", "family": "amorphous oxide semiconductors", "design": {"base": "Sn", "second": "Zn", "second_percent": 11, "third": "Ga", "third_percent": 38, "fourth": null, "fourth_percent": 0}, "nominal_atomic_percent": {"Ga": 14.07, "O": 62.96, "Sn": 18.89, "Zn": 4.07}, "method": "One cell of this glass, which learned potentials quenched from the melt and DFT then relaxed. One cell's values scatter about the glass's. Springs kept the hot anions from pairing. So fast a quench leaves more disorder than a real glass has, and the composition may really crystallise or unmix. VASP then calculated the cells in r²SCAN+rVV10 at one k-point, without spin. A cell counts as relaxed if no force is over 0.15 eV/Å. A learned potential proposes how the ions follow a strain or a field, and directions in which it slides are pinned. That can leave one cell's modulus a fifth too high. The moduli are Voigt's averages, an upper bound. Neighbours are counted within 1.32 times the cation's usual distance to its three nearest anions, and their means are over the cations. The mean bond length averages each kind of bond's median. The formation energy is from the elements' crystals and molecules, whose runs had their own cutoff and k-meshes, with no correction. The electrons' responses are plain r²SCAN's. The spectrum is of independent electrons on a finer mesh, with the empty bands raised by HSE06's shift. Tauc's line is fitted where α is 30,000 to 200,000 per cm, and no gap is given where it ends well below the cells' lowest transitions. The index is at 633 nm, from ε∞ in a finite field, with that spectrum's dispersion.", "check_against_measurements": {"summary": "Against measurements on dense films and bulk glasses of oxides and oxynitrides, this method's mean error, and its root-mean-square error in a change, were: density 1% low and 5% (45 cases); Young's modulus 18% low and 21% (29 cases); index 1% high and 3% (34 cases); dielectric constant κ 3% low and 37% (76 cases); Tauc gap 13% low and 23% (31 cases, and 1 with no value). Over amorphous materials of all sorts, they were 1% high and 2% for 50 bond lengths, and 1% high and 13% for 53 coordination numbers. No formation energy or thermal conductivity was compared.", "properties": {"density": {"bar": "met", "least_change_taken_as_resolved": "12%"}, "Young's modulus": {"bar": "missed, with an error in a change of 21% (23% among films), against a bar of 11% and 64% for predicting no change", "least_change_taken_as_resolved": "26%"}, "refractive index": {"bar": "missed, with an error in a change of 4.1% among films, against a bar of 3.5% and 19% for predicting no change", "least_change_taken_as_resolved": "7%"}, "dielectric constant κ": {"bar": "missed, with an error in a change of 37% (45% among films), against a bar of 15% and 90% for predicting no change", "least_change_taken_as_resolved": "57%"}, "mean bond length": {"bar": "missed, with an error in a change of 2.7% among films, against a bar of 2% and 22% for predicting no change", "least_change_taken_as_resolved": "4%"}, "mean coordination number": {"bar": "missed, with an error in a change of 13% (15% among films), against a bar of 10% and 69% for predicting no change", "least_change_taken_as_resolved": "17%"}}}, "atoms_in_the_cell": {"Ga": 14, "O": 61, "Sn": 18, "Zn": 4}, "density_g_per_cm3": 5.989, "youngs_modulus_gpa": 130.779, "mean_coordination": 5.25, "mean_bond_length_angstrom": 1.995, "formation_energy_ev_per_atom": -1.832, "bulk_modulus_gpa": 113.796, "shear_modulus_gpa": 49.974, "failures": [], "structure_from_the_learned_potential": {"cubic_cell_side_angstrom": 10.646, "positions_angstrom": {"Ga": [[3.522, 6.203, 4.655], [0.812, 10.485, 9.409], [1.831, 2.984, 9.649], [7.387, 10.129, 1.5], [1.946, 3.387, 5.046], [9.041, 7.369, 1.913], [0.532, 6.087, 3.605], [6.188, 6.489, 7.655], [10.242, 2.59, 0.478], [7.041, 2.694, 0.125], [9.786, 8.489, 4.559], [6.231, 3.1, 7.971], [9.056, 1.307, 8.45], [7.047, 7.968, 4.758]], "O": [[0.08, 8.068, 2.617], [8.544, 10.2, 2.829], [2.354, 6.035, 3.225], [6.895, 0.84, 0.278], [2.857, 4.907, 5.778], [2.723, 10.513, 0.758], [0.273, 9.104, 10.564], [5.608, 9.123, 10.358], [2.808, 3.001, 3.457], [0.368, 4.522, 4.925], [5.632, 10.172, 2.195], [0.699, 0.279, 2.22], [9.827, 6.576, 9.453], [6.586, 3.475, 1.835], [3.133, 0.2, 3.717], [0.115, 3.696, 9.572], [5.655, 3.233, 9.718], [5.584, 7.804, 3.692], [8.148, 4.461, 4.257], [10.33, 10.24, 7.864], [10.523, 10.164, 4.79], [8.636, 3.805, 0.283], [7.359, 3.111, 6.353], [5.638, 2.762, 4.394], [3.286, 8.411, 2.324], [5.459, 4.627, 7.161], [3.059, 4.154, 9.113], [9.985, 1.059, 10.048], [9.442, 4.854, 7.073], [2.276, 10.201, 6.561], [4.579, 9.714, 7.284], [3.769, 4.607, 1.382], [8.463, 1.632, 4.734], [4.963, 5.202, 3.901], [6.757, 6.462, 5.902], [8.089, 8.569, 0.709], [7.686, 6.147, 1.324], [4.39, 6.924, 7.88], [7.625, 0.228, 7.799], [4.96, 6.515, 0.154], [5.304, 1.731, 6.988], [2.142, 8.978, 8.897], [7.076, 8.16, 8.431], [1.462, 2.562, 0.804], [10.043, 2.048, 7.049], [4.683, 0.71, 9.261], [3.44, 7.933, 5.266], [0.399, 2.047, 4.628], [7.167, 5.715, 9.118], [1.665, 6.699, 7.706], [10.027, 5.601, 2.259], [8.386, 8.724, 5.808], [8.461, 7.516, 3.644], [4.227, 1.927, 1.473], [0.324, 7.18, 5.093], [1.96, 1.255, 8.887], [1.884, 7.088, 0.553], [6.014, 10.143, 4.981], [9.506, 2.561, 2.223], [2.26, 2.14, 6.426], [7.979, 2.822, 8.824]], "Sn": [[6.79, 7.276, 10.493], [6.599, 1.301, 5.408], [4.712, 3.462, 2.727], [6.336, 4.573, 5.261], [3.511, 0.905, 7.522], [3.055, 8.329, 7.197], [8.38, 4.414, 2.242], [6.041, 9.944, 8.585], [9.069, 4.732, 9.061], [9.813, 0.898, 3.394], [4.722, 0.184, 0.548], [0.672, 0.68, 6.215], [2.387, 1.401, 2.247], [9.374, 3.351, 5.601], [1.459, 9.071, 1.583], [0.954, 7.42, 9.487], [3.506, 6.558, 1.579], [4.473, 9.424, 3.78]], "Zn": [[8.73, 9.119, 7.574], [4.553, 4.637, 10.253], [0.333, 5.908, 6.52], [3.409, 5.191, 7.584]]}}, "structure_relaxed_by_dft": {"cubic_cell_side_angstrom": 10.645, "positions_angstrom": {"Ga": [[3.561, 6.232, 4.639], [0.814, 10.493, 9.429], [1.836, 3.002, 9.646], [7.392, 10.122, 1.499], [1.964, 3.4, 5.045], [9.038, 7.362, 1.905], [0.535, 6.084, 3.611], [6.189, 6.485, 7.648], [10.244, 2.601, 0.481], [7.051, 2.679, 0.113], [9.776, 8.497, 4.539], [6.231, 3.097, 7.976], [9.061, 1.297, 8.44], [7.026, 7.976, 4.758]], "O": [[0.075, 8.074, 2.628], [8.545, 10.201, 2.841], [2.359, 6.032, 3.223], [6.902, 0.821, 0.267], [2.874, 4.927, 5.762], [2.712, 10.511, 0.746], [0.268, 9.098, 10.578], [5.601, 9.107, 10.348], [2.832, 2.992, 3.461], [0.371, 4.524, 4.931], [5.628, 10.131, 2.193], [0.693, 0.287, 2.211], [9.813, 6.582, 9.466], [6.597, 3.445, 1.839], [3.111, 0.186, 3.704], [0.117, 3.706, 9.56], [5.644, 3.223, 9.723], [5.523, 7.754, 3.722], [8.145, 4.459, 4.256], [10.319, 10.25, 7.872], [10.53, 10.17, 4.79], [8.641, 3.817, 0.285], [7.371, 3.112, 6.365], [5.661, 2.725, 4.396], [3.282, 8.406, 2.308], [5.455, 4.626, 7.161], [3.059, 4.187, 9.112], [9.985, 1.064, 10.055], [9.433, 4.857, 7.078], [2.274, 10.209, 6.57], [4.579, 9.715, 7.28], [3.798, 4.597, 1.388], [8.474, 1.629, 4.746], [4.981, 5.174, 3.898], [6.772, 6.452, 5.897], [8.099, 8.564, 0.694], [7.651, 6.143, 1.333], [4.387, 6.937, 7.862], [7.602, 0.248, 7.753], [4.946, 6.531, 0.137], [5.295, 1.736, 6.982], [2.139, 8.986, 8.905], [7.088, 8.166, 8.422], [1.47, 2.581, 0.811], [10.05, 2.057, 7.04], [4.684, 0.709, 9.264], [3.394, 7.965, 5.259], [0.43, 2.043, 4.615], [7.169, 5.711, 9.116], [1.651, 6.708, 7.707], [10.02, 5.601, 2.254], [8.381, 8.738, 5.802], [8.428, 7.526, 3.626], [4.239, 1.902, 1.484], [0.307, 7.183, 5.098], [1.966, 1.266, 8.897], [1.873, 7.066, 0.55], [6.02, 10.115, 4.963], [9.508, 2.571, 2.233], [2.276, 2.154, 6.436], [7.979, 2.813, 8.833]], "Sn": [[6.789, 7.272, 10.485], [6.619, 1.273, 5.44], [4.733, 3.439, 2.731], [6.339, 4.556, 5.266], [3.511, 0.912, 7.535], [3.047, 8.338, 7.2], [8.369, 4.418, 2.241], [6.043, 9.942, 8.583], [9.066, 4.736, 9.063], [9.816, 0.906, 3.398], [4.714, 0.163, 0.549], [0.681, 0.692, 6.211], [2.383, 1.411, 2.245], [9.374, 3.365, 5.603], [1.458, 9.075, 1.596], [0.945, 7.425, 9.492], [3.494, 6.545, 1.57], [4.452, 9.407, 3.785]], "Zn": [[8.739, 9.108, 7.571], [4.566, 4.647, 10.249], [0.316, 5.92, 6.527], [3.409, 5.194, 7.569]]}}, "run_times": ["melt and quench on the learned potential PET-MAD-S 1.6 (with VASP's single points, to correct its pressure), 6 runs (97 to 100 atoms): 2,588 to 5,295 s each on 16 vCPUs (AMD EPYC, Intel Xeon).", "r²SCAN+rVV10 relaxation in VASP, 6 runs (97 to 100 atoms): 624 to 3,610 s each on 16 vCPUs (AMD EPYC, Intel Xeon).", "r²SCAN response to a field in VASP, 4 runs (100 atoms): 1,704 to 3,425 s each on 16 vCPUs (AMD EPYC, Intel Xeon).", "r²SCAN+rVV10 force constants in VASP, 4 runs (100 atoms): 1,356 to 1,839 s each on 16 vCPUs (AMD EPYC, Intel Xeon).", "r²SCAN+rVV10 elastic constants in VASP, 6 runs (97 to 100 atoms): 2,227 to 3,110 s each on 16 vCPUs (AMD EPYC, Intel Xeon).", "HSE06 levels in VASP, 4 runs (100 atoms): 298 to 528 s each on 16 vCPUs (AMD EPYC, Intel Xeon).", "r²SCAN optical spectrum in VASP, 4 runs (100 atoms): 1,640 to 2,666 s each on 16 vCPUs (AMD EPYC)."]}